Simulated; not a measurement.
{"formula": "Rb2Cu3PdF12", "space_group": "R-3m", "property": "effective masses", "method": {"name": "r²SCAN without spin–orbit coupling or phonons, as the bare bands' conductivity masses, averaged over each edge's carriers at 300 K", "program": "The DFT code and BoltzTraP2 26.3.1"}, "notes": ["A carrier's mass is the harmonic mean over directions.", "The distance to the next band is the least at one k-point, among the states within 0.1 eV of the edge.", "The masses are averaged over magnetic domains.", "The moments are held in their order, which a real crystal may have lost at 300 K. Another order, even of nearly the same energy, can halve or double a heavy mass.", "The remaining notes are on the crystal's structure and ground state.", "r²SCAN can choose the wrong magnetic order, or give one to a crystal that really has none."], "caution": "Some of these results are doubtful; see the notes after them.", "values": {"electron_mass_mₑ": 8.2, "electron_masses_by_direction_mₑ": {"in the ab plane": 8.0, "along c": 8.8}, "electron_density_of_states_mass_mₑ": 7.9, "effective_density_of_conduction_states_at_300_K_per_cm3": 5.6e+20, "distance_to_the_next_conduction_band_of_its_spin_eV": 0.01, "hole_mass_mₑ": 14, "hole_masses_by_direction_mₑ": {"in the ab plane": 38, "along c": 6.4}, "hole_density_of_states_mass_mₑ": 16, "effective_density_of_valence_states_at_300_K_per_cm3": 1.6e+21, "distance_to_the_next_valence_band_of_its_spin_eV": 0.0}, "structure": {"cell": {"a": 7.005, "c": 19.575}, "sites": [["Rb", "6c", 0, 0, 0.391], ["Cu", "9d", 0.5, 0, 0.5], ["Pd", "3a", 0, 0, 0], ["F", "18h", 0.1321, 0.8679, 0.1879], ["F", "18h", 0.1323, 0.8677, 0.9449]], "relaxed_in": "r²SCAN", "starting_structure": "a calculated one from the Alexandria database"}, "ground_state": {"method": "r²SCAN", "program": "dft", "energy_above_hull_meV_per_atom": 9, "magnetic_order": "antiferromagnetic", "kind_of_order_is_decided_in_this_method": false}, "notes_on_the_results": {"notes": ["The gap of these bands, 1.26 eV, is well under HSE06's, 3.15, but HSE06 can overstate the gaps of such compounds, so either may be the nearer.", "The magnetic cell is twice as large as the crystal's primitive cell. That folds the bands, so the next band can be the same one, brought from another wavevector.", "The remaining notes are on the crystal's structure and ground state.", "The magnetic order is undecided, since the lowest states are too close to rank with confidence.", "The gap depends on the order: in r²SCAN and on the same k-points, another state, with a net moment of 1.0 μB per formula unit, has a gap that is 0.17 eV narrower.", "In its magnetic order, a distortion shifts atoms by up to 0.04 Å, which is averaged out in the structure that is given.", "Without a U, the gap in r²SCAN of a compound with moments on an open d shell can be several times too narrow."], "on_the_method": {"known_error": "We have no test on magnets or on bands as narrow as its electrons' and holes', whose masses depend strongly on the functional, and whose real carriers often hop as small polarons."}}, "run_times": {"this_property": ["r²SCAN single point with band energies, 8 runs (36 atoms, 100 k-points, spin-polarised): from 3.0 min (bands at 1 k-point) to 10 min (bands at 221 k-points) on 16 vCPUs (Intel Xeon), summing to 52 min.", "BoltzTraP2, band interpolation and Boltzmann transport (36 atoms, 18 bands, 397 irreducible k-points): 5 s on 4 vCPUs (AMD EPYC).", "Together these used 14 vCPU-hours."]}}